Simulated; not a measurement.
{"fragment": "SiIOH", "formula": "SiHOI", "face": "hexagonal MoSi₂(10-11)", "about": "Part of a network of reactions for the thermal atomic layer deposition of MoSi2 on itself. The slab was cut from the crystal at rev-vdW-DF2's lattice (a = 4.612, c = 6.600 Å), and is 6.8 Å thick, with its lowest 45% of atoms held and Si outermost. In rev-vdW-DF2 it had the lowest surface energy, by only 0.7%, of 24 endings of 6 low-index faces that aren't polar, each in its smallest cell, at chemical potentials midway between those of the film's equilibria with its two neighbouring solids. In rev-vdW-DF2's tests of this slab with Cl, CO and an adatom, a finer k-mesh than the energies' moved an energy of adsorption by up to 0.02 eV (1.5%), a wider cell (where the site was the same) by 0.02 eV (1.3%), and more held layers by 0.03 eV (2.0%), where the percentages are of those energies' mean size. The solid MoSi2 of a cycle's reactions is the usual form, against which this one's static energy is +0.028 eV an atom in rev-vdW-DF2. The film is taken to be this form of the crystal, though it may grow in another, or be amorphous.", "method": "Plane-wave PAW DFT. rev-vdW-DF2 made the structures and vibrations, from starts that learned potentials proposed, and r²SCAN+rVV10, optB88-vdW and RPBE are single points on those structures. optB88-vdW is close kin to rev-vdW-DF2, so their agreement shows little, and RPBE has no dispersion, so it binds large fragments too weakly. A star marks what is adsorbed. Each fragment is alone in its cell on a clean face, where a film that grows is crowded and rough. Energies are electronic, with no zero-point energy unless they say so. The slab is Mo18Si42, with its lowest 27 atoms held, in a cell of 1.07 nm² by 22.5 Å, with a dipole correction. Its k-mesh is 2×2 shifted for structures and 3×3 for energies, which are extrapolated from a Gaussian smearing of 0.2 eV. Each energy had a search for lower electronic states. rev-vdW-DF2's also tested for a magnet, and the other methods have spin only where it found one. Free molecules and solids were relaxed in rev-vdW-DF2 too, in cells and meshes of their own, and each method has one cutoff for them and the slab. Atoms count as bonded within 1.22 times the sum of their covalent radii plus 0.1 Å, and hollows of different stacking aren't told apart. Wavenumbers are with the slab held still, so by the reduced mass the stretch of a bond to one of its atoms is too low, by up to about half where that atom is much the lighter.", "search": "The learned potential PET-MAD relaxed 112 starts, which were made by docking it at random sites. It then tried 64 changes to the lowest. Another learned potential relaxed 144 more starts. DFT relaxed 5 of the proposed structures.", "known_errors": ["Against 9 binding energies of H, O and small molecules on Ru, Rh and Ir, derived from measurements, the mean absolute error was 0.33 eV (29% of the mean size) in rev-vdW-DF2, 0.49 (43%) in r²SCAN+rVV10, 0.33 (29%) in optB88-vdW and 0.29 (25%) in RPBE. In rev-vdW-DF2, all of them were too strong. RPBE's error is mostly that of NH₃ and two alkanes, which it binds too weakly or not at all. In rev-vdW-DF2, 7 differences between them of over 0.2 eV (0.61 on average) were 25% off, and 100% had the right sign. So rev-vdW-DF2 missed our pass mark (0.2 eV and 25%, with differences under 50% off and 85% right in sign). Trends between faces are barely tested. No measured case had a halogen, a precursor or a large ligand, or was on Mo or a compound.", "A random 75 early fragments were searched again, about three times as hard and from another seed. In rev-vdW-DF2 that found a state over 0.1 eV lower (3% of a mean formation energy) in 6 of them, by at most 0.8 eV. The larger ones among them had had about 50 to 65 starts on PET-MAD, where later ones have 112."], "first_starts_that_became_something_else_on_PET-MAD": {"SiOH* + I*": 19, "OH* + SiI*": 4, "OH* + I* + Si*": 4}, "formation_energy_eV": {"reaction": "H2O(g) + SiH4(g) + HI(g) → SiIOH* + 3 H2(g)", "rev-vdW-DF2": -2.72, "r²SCAN+rVV10": -2.82, "optB88-vdW": -2.63, "RPBE": -1.67, "range": "1.15 eV, 47% of their mean size (0.19 eV without RPBE)", "signs": "agree"}, "in_rev-vdW-DF2": {"bonded": "O to 1 Si; Si to 2 Mo and 3 Si", "bonds_to_the_slab_Å": {"O1–Si(s)": [1.85], "Si3–Mo(s)": [2.52, 2.58], "Si3–Si(s)": [2.73, 2.75, 2.81]}, "own_bonds_Å": {"O1–H2": 0.98, "O1–Si3": 1.88, "Si3–I4": 2.5}, "bader_charge_e": -0.5, "bader_charges_e": {"O1": -1.46, "H2": 0.58, "Si3": 0.82, "I4": -0.44}, "work_function_eV": {"clean": 5.07, "with_it": 4.82}, "d_band_centre_of_the_bonded_atoms_when_clean_eV": -0.19, "largest_move_of_a_slab_atom_Å": 0.24, "poses_and_their_eV_above_it_on_the_structures_mesh": [["O to 1 Si; Si to 2 Mo and 3 Si", 0.0], ["Si to 1 Mo and 1 Si", 0.09], ["Si to 1 Mo and 1 Si", 0.17], ["O to 1 Si; Si to 1 Mo and 1 Si", 0.17], ["O to 1 Si; Si to 1 Mo and 2 Si", 0.33]], "structure_Å": "O1 0.00 0.00 1.13; H2 -0.77 0.05 1.73; Si3 0.82 1.58 0.52; I4 1.75 2.19 2.76; Si(s) -0.35 -0.65 -0.57; Mo(s) 1.81 0.68 -1.62; Mo(s) 0.42 3.49 -1.16; Si(s) 2.90 2.97 -0.59; Si(s) -1.89 2.15 0.00"}, "run_times": ["a search for a fragment's poses with the learned potential PET-MAD (64 atoms): 680 s on 16 vCPUs (Intel Xeon).", "relaxations with a learned potential, and not DFT (64 atoms): 13 s on one shared H100.", "rev-vdW-DF2 relaxation of a slab, 6 runs (60 to 64 atoms): 35 to 188 s each on 16 vCPUs (AMD EPYC, Intel Xeon).", "rev-vdW-DF2 single point on a slab, with a search for lower electronic states, 4 runs (60 to 64 atoms): 17 to 396 s each on 16 vCPUs (AMD EPYC, Intel Xeon).", "r²SCAN+rVV10 single point on a slab, with a search for lower electronic states, 2 runs (60 to 64 atoms): 61 to 153 s each on 16 vCPUs (AMD EPYC, Intel Xeon).", "optB88-vdW single point on a slab, with a search for lower electronic states, 2 runs (60 to 64 atoms): 59 to 101 s each on 16 vCPUs (Intel Xeon).", "RPBE single point on a slab, with a search for lower electronic states, 2 runs (60 to 64 atoms): 24 to 34 s each on 16 vCPUs (AMD EPYC, Intel Xeon).", "rev-vdW-DF2 force constants of an adsorbate by finite differences in the DFT code (64 atoms): 403 s on 16 vCPUs (Intel Xeon)."]}